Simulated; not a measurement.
{"formula": "Ni(BF4)2", "space_group": "C2/c", "property": "band gap and magnetic moments under pressure", "method": {"name": "r²SCAN+U+rVV10 (U = 2.4 eV on Ni), from cells of slightly less and more volume with the shape and atoms relaxed, at 0 K", "program": "dft", "known_error": "In our tests of r²SCAN on nine mostly stiff crystals without moments, the gap's dE/d ln V was on average 1.0 eV from the measured one and its dE/dP 7 meV per GPa, though a soft crystal's error per GPa can be many times that, and those tests say nothing of a magnet's slopes."}, "notes": ["Its molecules, chains or layers are only weakly bound to one another, so the modulus, and any slope per GPa, is rough.", "The remaining notes are on the crystal's structure and ground state.", "In our tests on five chlorides and bromides, the gap in r²SCAN with a U was up to 1.5 eV too narrow. We have tested no fluoride, whose gap may be several eV too narrow.", "r²SCAN+U+rVV10 can choose the wrong magnetic order, or give one to a crystal that really has none."], "caution": "Some of these results are doubtful; see the notes after them.", "structure": {"cell": {"a": 11.914, "b": 6.277, "c": 8.919, "beta": 130.27}, "sites": [["Ni", "4e", 0, 0.0021, 0.25], ["B", "8f", 0.0944, 0.2526, 0.543], ["F", "8f", 0.051, 0.2352, 0.1449], ["F", "8f", 0.0852, 0.2235, 0.6928], ["F", "8f", 0.1658, 0.0712, 0.5392], ["F", "8f", 0.1591, 0.4375, 0.5639]], "relaxed_in": "r²SCAN+U+rVV10 (U = 2.4 eV on Ni)", "starting_structure": "a calculated one from the Alexandria database"}, "values": {"gap_slope_with_pressure_meV_per_GPa": -7.5, "gap_slope_with_log_volume_eV": 0.08, "least_direct_gap_slope_with_log_volume_eV": 0.07, "log_moment_slope_with_log_volume": 0.0, "hydrostatic_bulk_modulus_GPa": 11.2}, "ground_state": {"method": "r²SCAN+U+rVV10", "program": "dft", "energy_above_hull_meV_per_atom": 18, "band_gap_eV": 5.3, "magnetic_order": "ferromagnetic", "kind_of_order_is_decided_in_this_method": false}, "notes_on_the_results": {"notes": ["With 2% less and more volume (steps of 0.02 in ln V), and the shape and atoms relaxed, in the same magnetic order, the pressure changes by +0.24 and −0.21 GPa, which is a bulk modulus of 11.2 GPa. Each 1% of volume changes a by 0.00%, b by 0.73% and c by 0.09%, and the angles too.", "The r²SCAN+U+rVV10 gap changes by −2 meV when squeezed and by +2 meV when stretched, so dE/d ln V is 0.08 eV and dE/dP is −7.5 meV per GPa.", "The least direct gap changes by −1 meV when squeezed and by +1 meV when stretched, so its dE/d ln V is 0.07 eV and its dE/dP is −6.0 meV per GPa.", "The integral of the spin density's size, which is 0.19 μB per atom, changes by 0.00% when squeezed and by 0.00% when stretched, so d ln m/d ln V is 0.00. The net moment doesn't change.", "A slope of under 1 eV in the volume is within the method's error, so even its sign is unsure.", "The remaining notes are on the crystal's structure and ground state.", "The magnetic order is undecided, since the lowest states are too close to rank with confidence.", "The gap depends on the order: in r²SCAN+U+rVV10 and on the same k-points, another state, with opposed spins and no net moment, has a gap that is 0.08 eV wider."]}, "run_times": {"this_property": ["r²SCAN+U+rVV10 relaxation in a fixed cell, 9 runs (22 atoms, 160 k-points, spin-polarised): from 21 s (1 step) to 55 s (6 steps) on 16 vCPUs (AMD EPYC), summing to 5.3 min.", "r²SCAN+U+rVV10 single point with band energies, 3 runs (22 atoms, 160 k-points, bands at 61 k-points, spin-polarised): 20 to 29 s each on 16 vCPUs (AMD EPYC), summing to 69 s.", "Together these used 1.7 vCPU-hours."]}}